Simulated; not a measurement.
{"what": "Modifying a surface, as before an etch: OH replaced by F, on α-cristobalite SiO₂(101) with 4.9 single silanols per nm²", "coverage": "8 exchanges in the cell, which is 4.9 per nm², or 2 for each (1×1) cell of the unreconstructed face", "series": "The coverage changes, through 1, 2, 4, 6 and 8 in the cell.", "method": "Plane-wave PAW DFT in our DFT code, with a smooth cutoff centred on 570 eV, a Γ-centred 2×2 mesh, a dipole correction, and Gaussian smearing of 0.02 eV, extrapolated to zero. Slabs and gases were relaxed in r²SCAN+rVV10. RPBE, rev-vdW-DF2 and HSE06 are single points on the r²SCAN+rVV10 structures and lattice, and of those only rev-vdW-DF2 has dispersion. The cell keeps the untreated lattice, so a modified layer can be strained. Energies have no zero-point, thermal or spin–orbit terms, and none is a barrier. Each slab's energy had a search for lower electronic states, spin-polarised ones included (a lighter one in HSE06). Each gas is the lowest of a few shapes, in each functional's own lowest spin, which needn't be the measured ground state.", "starting_surface": "H₁₆O₆₄Si₃₂, over 163.2 Å². The slab was cut from the bulk crystal, with two sheets of tetrahedra. Its lowest layers are held at the bulk's places, and their cut bonds are capped with H. Its top was annealed with the learned potential PET-MAD-S 1.6, and r²SCAN+rVV10 then chose among several forms.", "search": "Basin hopping with short anneals, on the learned potentials PET-MAD-XS and PET-MAD-S (1.6), which have no spin, tried 14,549 structures, with the added atoms on the surface, in its bonds and beneath it. The lowest structures from other starting surfaces and with other added elements were also tried here, first on a learned potential. The surface's own atoms could move, but none was added or lost beyond the exchange, which fixes only the net composition. A structure didn't count if a molecule had come off (but for a hydride that hydrogen bonds hold), if two like added atoms had bonded, if one lay among the held atoms, or if it stood over 6 Å above the starting top. DFT calculated 15 of them and relaxed 5, with PET-MAD-S choosing the optimiser's steps. The lowest in this cell needn't be the real surface's form, nor one that it can reach.", "known_errors": "This surface's values haven't been checked against measurements. On elemental metals, r²SCAN+rVV10 overbound 14 measured adatoms by a mean 12% of their bonds (0.41 eV), and RPBE erred by 5%. Against nine measured enthalpies of reactions among main-group gases, the bare electronic energies were off by a mean 2% (0.16 eV) in r²SCAN+rVV10, 8% in RPBE, 5% in rev-vdW-DF2 and 2% in HSE06. Against four of tungsten's fluorides, which also lack spin–orbit coupling, r²SCAN+rVV10 overbound by a mean 7% (0.9 eV). Removal energies haven't been checked against measurements, and aren't etch rates. They can jump by several eV between coverages, with how well the hole heals. Of about 1,600 whose remaining atoms another calculation also reached, a fifth were over 10% lower with the rest in its lowest known form. RPBE's removal energies can be far below the others'. In one test each on Si, TiN and HfO₂, relaxing the slabs in RPBE at its own volume raised them by 1, 5 and 19% (up to 0.65 eV), which closed under a fifth of that difference. A second search, twice as hard and from another seed, ended over 0.05 eV a cell above or below the first in 3 of 78 plain overlayers, and in 33 of 76 rebuilt layers. Those 33 differed by a median 3% of the mean reaction energy (0.04 eV), and four by over 10%. On the same structures and one k-point, VASP differed from our DFT code by a mean 0.7% in both 173 reaction energies (0.01 eV) and 100 removal energies (0.03 eV).", "lowest_structure_in_r²SCAN+rVV10": "The added atoms lie on the surface, and break none of its back bonds.", "reaction_energies_eV (negative is downhill)": [{"reaction": "OH(surface) + HF(g) → F(surface) + H₂O(g)", "mean_from_the_starting_surface": {"r²SCAN+rVV10": -0.34, "RPBE": -0.4, "rev-vdW-DF2": -0.31, "HSE06": -0.36}, "methods_on_its_sign": "they agree", "mean_from_6_to_8_in_the_cell": {"r²SCAN+rVV10": -0.33, "RPBE": -0.36, "rev-vdW-DF2": -0.29, "HSE06": -0.34}}, {"reaction": "OH(surface) + 1/2 F₂(g) → F(surface) + 1/2 O₂(g) + 1/2 H₂(g)", "mean_from_the_starting_surface": {"r²SCAN+rVV10": -0.67, "RPBE": -0.73, "rev-vdW-DF2": -0.59, "HSE06": -0.65}, "methods_on_its_sign": "they agree"}], "taking_off_an_atom": {"about": "The energy to take one atom of the surface into the gas, alone or with ligands from within 5 Å. PET-MAD-S ranked up to 12 unlike atoms that have enough within that reach, mostly with only their own and the nearest others, and DFT relaxed what the easiest of those left behind. That had no further search, so each value is an upper bound on its reaction's energy in this cell. A lone atom was taken from a modified site. Bonds and moves are net changes, since a like atom can drop into the hole. Only these products were tried."}, "the_modified_layer": {"about": "All in r²SCAN+rVV10, as means over each group. For the surface's own atoms, two numbers are the values before and after the modification. Bonds are judged by distance. A back bond joins two of the starting surface's atoms, other than H and terminal groups, and counts as broken once it's 25% longer or another atom has gone into it. ICOHP (more negative for a stronger covalent bond, and not a bond energy) and the bond order ICOBI come from our DFT code's own, still provisional projection, and compare only between bonds of the same elements. Bader's charges are left out where their basins are in doubt. Löwdin's depend on the projection, and show only trends.", "added_atoms": [{"atoms": "8 F, bonded to 1 Si", "height_over_those_Å": 1.45, "Bader_charge_e": -0.86, "Löwdin_charge_e": -0.47, "F–Si": {"length_Å": 1.569, "ICOHP_eV": -9.21, "ICOBI": 0.69}}], "lowest_and_highest_added_atom_over_the_starting_top_Å": [-0.55, -0.1], "mean_distance_to_the_nearest_like_added_atom_Å": {"F": 3.7}, "the_surface's_atoms": [{"atoms": "8 Si, bonded to 1 F of the added atoms", "rise_Å": -0.01, "Bader_charge_e": [3.35, 3.37], "change_of_Löwdin_charge_e": 0.08, "back_bonds_an_atom": {"before": 3.0, "kept": 3.0}, "kept_back_bonds": {"to": "O", "length_Å": [1.618, 1.61], "ICOHP_eV": [-8.98, -9.1], "ICOBI": [0.752, 0.761]}}], "broken_back_bonds_in_the_cell": 0}, "levels_eV": {"about": "The edges are the highest filled and lowest empty levels on the mesh, from the vacuum over the top face. The whole slab's are often states of its untreated back, so the upper half's take only levels with a third or more of their weight above about the starting slab's middle, and can jump by 1 eV or more as a level crosses that share. They are a thin slab's, which may be surface states, and aren't the bulk's ionisation energy or electron affinity.", "edges": {"r²SCAN+rVV10": {"before": {"whole_slab": [-8.3, -1.58], "upper_half": [-8.31, -1.58]}, "after": {"whole_slab": [-9.39, -2.31], "upper_half": [-9.39, -2.31]}}, "HSE06": {"before": {"whole_slab": [-9.16, -1.4], "upper_half": [-9.19, -1.4]}, "after": {"whole_slab": [-10.29, -2.06], "upper_half": [-10.31, -2.06]}}}, "rise_of_the_vacuum_level_over_the_held_atoms'_potential": {"r²SCAN+rVV10": 1.08, "RPBE": 1.04, "rev-vdW-DF2": 1.05, "HSE06": 1.11}}, "other_structures": {"others_that_r²SCAN+rVV10_relaxed_to_within_0.01_to_0.2_eV_a_cell": 3, "some_with_other_sites_or_bonds (which needn't be the next lowest)": [{"r²SCAN+rVV10_energy_above_this_one_eV_a_cell": 0.52, "added_atoms": "7 F bonded to 1 Si; 1 F bonded to 1 Si, with at least one of those over 0.6 Å above it. Broken bonds of the surface's own: 1. New ones: 1."}]}, "structure": {"about": "Relaxed in r²SCAN+rVV10, in Cartesian Å, and without its 52 deepest atoms.", "cell": [[12.857, 0.0, 0.0], [-2.052, 12.692, 0.0], [0.0, 0.0, 28.0]], "added": ["F 8.70 8.50 10.23", "F 4.97 11.68 10.23", "F -0.43 5.33 10.23", "F 3.29 2.16 10.23", "F 12.53 1.55 9.78", "F 8.80 4.72 9.78", "F 5.07 7.90 9.78", "F 1.35 11.07 9.78"], "others": ["O 1.08 6.87 8.84", "O 8.53 0.53 8.84", "O 4.80 3.70 8.84", "O 10.21 10.04 8.84", "Si 5.18 12.27 8.79", "Si 3.50 2.75 8.79", "Si 8.91 9.10 8.79", "Si -0.22 5.93 8.79", "O 5.93 0.43 8.38", "O 2.20 3.60 8.38", "O 7.60 9.95 8.38", "O 11.33 6.78 8.38", "Si 12.49 1.00 8.31", "Si 8.77 4.17 8.31", "Si 5.04 7.35 8.31", "Si 1.31 10.52 8.31", "O 9.67 2.84 8.22", "O 5.94 6.02 8.22", "O 2.21 9.19 8.22", "O -1.52 12.36 8.22", "O 10.99 0.62 7.89", "O 3.53 6.97 7.89", "O -0.20 10.14 7.89", "O 7.26 3.80 7.89", "Si 9.52 1.29 7.82", "Si 2.06 7.63 7.82", "Si 5.79 4.46 7.82", "Si -1.67 10.81 7.82", "O 9.07 7.90 7.73", "O 5.35 11.07 7.73", "O -0.06 4.73 7.73", "O 3.67 1.55 7.73", "O 0.23 2.13 7.33", "O 9.36 5.30 7.33", "O 5.64 8.47 7.33", "O 1.91 11.65 7.33", "Si 0.98 3.56 7.32", "Si 10.11 6.73 7.32", "Si 6.38 9.91 7.32", "Si 4.71 0.39 7.32", "O 8.90 1.12 6.33", "O 1.45 7.47 6.33", "O 5.18 4.30 6.33", "O 10.58 10.64 6.33"]}, "run_times": ["r²SCAN+rVV10 relaxation of the starting surface in our DFT code, with other functionals' single points (112 atoms): 327 s on 16 vCPUs (AMD EPYC).", "r²SCAN+rVV10 relaxations of a gas in our DFT code, with other functionals' single points, 6 runs (2 to 5 atoms): 29 to 1,851 s each on 8 vCPUs (AMD EPYC).", "r²SCAN+rVV10 relaxations with the treatment undone, in our DFT code (112 atoms): 1,133 s on 16 vCPUs (Intel Xeon).", "HSE06 single points in our DFT code, from r²SCAN+rVV10's states (112 atoms): 36 s on one H100.", "basin hopping on the learned potentials PET-MAD-XS and PET-MAD-S (1.6), 2 runs (104 atoms): 1,999 to 2,602 s each on 16 vCPUs (AMD EPYC).", "r²SCAN+rVV10 relaxations of a coverage's candidates in our DFT code, with other functionals' single points (104 atoms): 1,519 s on 16 vCPUs (Intel Xeon).", "relaxations with a learned potential, and not DFT (104 atoms): 1 s on one shared H100.", "r²SCAN+rVV10 relaxations of the surfaces that products leave behind, in our DFT code, with other functionals' single points (99 atoms): 527 s on 16 vCPUs (AMD EPYC).", "HSE06 single points in our DFT code, from r²SCAN+rVV10's states (104 atoms): 58 s on one H200."]}